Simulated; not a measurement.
{"material": "amorphous SiO₂/largely crystalline HfO₂ with an oxide layer of 75% B and 25% Pm", "family": "dipole layers between amorphous silica and largely crystalline hafnia", "design": {"dopant": "B", "codopant": "Pm", "share": 25}, "added_cations_1e14_per_cm2": {"B": 5.44, "Pm": 1.81}, "method": "Learned potentials made this structure. NEP89 quenched the two films, and PET-MAD relaxed them, and then, with every mass set to 25 u, melted the middle of the stack at 5000 K, held it at 3200 K for 4.5 ps, cooled it to 1400 K in 9 ps and then to 100 K, and relaxed it. r²SCAN in our DFT code at 500 eV (PAW, Γ point, dipole correction) then relaxed it for up to 12 steps, towards 0.12 eV/Å. Atoms tagged 0 stayed where the potentials put them, and those tagged 2 moved as one body. The undoped stacks' and crystalline oxides' values were calculated beforehand in our DFT code, with the same PAW files. A threshold shift is the vacuum step of a blank, which is the same stack with a layer of HfO₂, less this stack's. The learned potential is poor for open 4f shells, so it melted La in place of Pm, and only the DFT relaxation tells the two apart. There Pm is trivalent, with its 4f electrons held in the core, so their levels are left out of the gap.", "check_against_measurements": "This method missed its check: for six elements, differences between mean shifts were 0.32 V off, where 0.25 was allowed and predicting no change gives 0.44. That supports a large change's direction, and not its size. The other quantities are unchecked. No measured shift was compared for B. No measured shift was compared for Pm.", "limits": "There is no silicon channel, gate metal or fixed charge, and the layer was put at the interface by hand. The potentials have no explicit long-range electrostatics. PET-MAD's energies favour large dipoles more than r²SCAN's do, so it probably exaggerates differences between layers. The slab's free faces can set its gap. The melt's height is fixed by an assumed volume for each oxide, which the added thickness mostly repeats.", "note": "This is one small glass. Its step scatters from glass to glass by 0.6 to 1.2 V, depending on the layer, so only the mean of many is a prediction. A state's shares are as our DFT code divides it among the atoms, and another division would give other shares.", "caution": "Some of these results are doubtful; see the notes after them.", "zero_of_the_shifts": "The blank only adds HfO₂ to HfO₂, which should shift nothing, yet its vacuum step lies 0.26 ± 0.05 V from that of the stack with no layer, for an unknown cause. So the zero of these shifts is unsure by about that much, and those from the blank were mostly more negative than the measured ones.", "threshold_shift_of_all_cells_V": {"mean": -0.311, "standard_error": 0.077, "cells": 128, "mean_from_the_stack_with_no_layer": -0.047}, "r2SCAN": {"vacuum_step_hafnia_less_silica_eV": -0.95, "slab_gap_eV": 4.113, "highest_filled_state_shares": {"Si": 0.0, "O": 0.93, "Hf": 0.07, "Pm": 0.0, "B": 0.0}, "lowest_empty_state_shares": {"Si": 0.0, "O": 0.4, "Hf": 0.6, "Pm": 0.0, "B": 0.0}, "threshold_shift_V": -0.442, "largest_force_left_eV_per_angstrom": 0.523, "dopants": {"B": {"effective_coordination_number": 3.08, "oxygen_bond_angstrom": 1.385, "share_of_its_oxygens_on_Si": 0.26, "share_of_its_oxygens_on_Hf": 0.63}, "Pm": {"effective_coordination_number": 5.76, "oxygen_bond_angstrom": 2.383, "share_of_its_oxygens_on_Si": 0.09, "share_of_its_oxygens_on_Hf": 0.73}}, "Si_O_Si_bridges": 42, "oxygens_on_one_Si": 11, "O_O_bonds": 0}, "structure_from_the_learned_potentials": {"cell_angstrom": [10.5, 10.5, 29.0], "elements": "Si O O O O O O O O O Si Si O Si O O O O O Si O O Si Si Si O O Si O O O O O Si Si Si Si O O O Si O Si O O Si O Si O O O O O O O Si Si O O Si O Si Si O O Si O O O O O Si Hf Hf O Hf Hf O O O Hf O Hf O O O O O O O O O O O Hf Hf O O O O O O O O O O O Hf O O O Hf O Hf Hf O Hf O O Hf O Hf Hf O O Hf O O Hf O O Hf Hf O Hf O O O Hf O Hf O O Hf O O O Pm O O O B O Pm O O B B O B B O O B", "tags": "01001000000011111010000110011010001111010101011010101011001001100001111011121212221222222221112211222112122112121211121212221112211121211112122111111111111111111111", "positions_angstrom": [[1.001, 0.464, 6.359], [0.687, 9.586, 10.447], [0.733, 9.462, 5.733], [10.414, 1.648, 6.018], [1.064, 6.753, 12.162], [9.079, 9.995, 8.696], [3.467, 5.588, 7.572], [7.79, 6.24, 5.371], [2.524, 7.428, 5.746], [0.857, 7.606, 7.684], [3.625, 1.691, 6.823], [9.263, 5.832, 5.954], [4.456, 9.795, 10.182], [7.412, 7.739, 16.709], [4.25, 4.023, 11.831], [2.004, 2.117, 17.939], [6.684, 5.834, 12.222], [1.061, 4.887, 7.921], [7.936, 8.618, 13.27], [0.24, 6.236, 8.314], [2.949, 3.075, 7.31], [9.174, 3.035, 8.051], [0.988, 7.881, 6.082], [7.833, 4.885, 11.628], [0.83, 2.873, 11.997], [4.939, 6.402, 5.423], [7.831, 2.153, 5.993], [8.382, 1.979, 11.646], [0.023, 6.43, 9.864], [4.55, 7.909, 7.503], [4.638, 1.923, 10.2], [6.599, 3.22, 8.051], [0.977, 0.293, 7.965], [2.572, 4.368, 8.184], [3.55, 2.989, 10.802], [0.133, 10.041, 9.118], [0.121, 5.79, 11.336], [7.688, 9.111, 10.56], [10.41, 6.859, 5.361], [1.87, 8.644, 13.879], [3.802, 6.824, 6.538], [7.844, 3.383, 12.306], [9.294, 2.764, 6.427], [7.827, 4.694, 9.984], [5.089, 1.95, 6.155], [4.737, 8.401, 10.937], [2.982, 4.022, 9.676], [7.906, 3.385, 9.028], [10.011, 1.92, 11.818], [3.947, 0.714, 8.056], [3.974, 7.048, 19.292], [9.305, 6.053, 7.578], [8.009, 2.128, 10.081], [6.349, 5.993, 7.533], [0.618, 4.26, 11.187], [2.321, 7.443, 12.857], [7.565, 9.588, 9.027], [6.233, 4.165, 5.596], [5.8, 8.795, 12.169], [6.339, 5.727, 5.926], [6.504, 0.295, 8.801], [4.93, 0.577, 9.321], [7.349, 9.522, 12.084], [2.498, 0.951, 5.911], [7.126, 8.416, 8.008], [6.422, 2.822, 6.464], [9.533, 4.225, 5.702], [9.172, 5.71, 12.033], [5.452, 7.391, 9.843], [2.219, 2.251, 11.431], [3.447, 7.828, 11.73], [5.906, 7.376, 8.238], [2.086, 0.943, 19.653], [9.156, 0.744, 19.667], [5.472, 4.572, 17.97], [9.017, 6.875, 23.21], [5.655, 5.907, 19.589], [2.013, 8.129, 21.626], [5.443, 10.224, 17.817], [2.016, 0.155, 21.82], [3.766, 9.541, 22.109], [5.515, 8.129, 21.628], [5.457, 2.489, 15.082], [0.269, 5.725, 23.633], [3.766, 2.918, 23.58], [9.016, 5.403, 21.824], [0.266, 8.165, 23.582], [5.514, 2.879, 21.624], [7.262, 2.917, 23.58], [7.265, 8.168, 23.585], [3.767, 0.478, 23.634], [0.92, 3.31, 13.581], [7.395, 6.907, 20.309], [2.847, 6.235, 13.871], [3.766, 4.29, 22.109], [0.266, 9.54, 22.112], [7.144, 3.265, 15.783], [4.017, 1.943, 19.413], [0.266, 2.917, 23.578], [7.265, 0.478, 23.639], [2.016, 2.88, 21.624], [7.241, 4.49, 19.986], [2.194, 4.852, 17.968], [3.766, 5.728, 23.636], [1.424, 7.391, 18.312], [9.015, 8.13, 21.628], [5.518, 0.154, 21.82], [7.121, 4.875, 16.791], [9.35, 7.528, 19.321], [5.515, 5.404, 21.821], [0.097, 9.681, 19.979], [7.265, 9.54, 22.114], [0.28, 1.764, 19.945], [2.017, 6.875, 23.208], [5.477, 0.645, 19.619], [1.826, 10.157, 18.113], [6.591, 7.162, 13.65], [9.015, 0.153, 21.825], [9.746, 0.361, 17.709], [5.516, 1.625, 23.208], [3.795, 4.654, 20.009], [9.016, 1.626, 23.209], [5.515, 6.875, 23.21], [7.264, 5.728, 23.634], [7.726, 9.33, 20.002], [10.492, 8.795, 18.058], [3.338, 6.626, 16.136], [0.266, 0.478, 23.634], [2.017, 1.627, 23.207], [3.968, 2.944, 16.256], [0.312, 5.038, 20.033], [2.137, 5.976, 19.6], [7.264, 4.291, 22.109], [0.969, 9.327, 16.049], [0.267, 4.291, 22.108], [7.272, 1.416, 19.534], [3.753, 9.951, 20.017], [6.419, 8.883, 16.142], [8.927, 5.534, 19.539], [2.018, 5.405, 21.817], [0.894, 0.975, 16.675], [3.762, 8.168, 23.579], [9.015, 2.879, 21.625], [3.632, 3.473, 18.098], [1.111, 1.14, 14.663], [7.393, 6.544, 15.481], [4.827, 7.391, 14.43], [1.229, 5.318, 15.856], [6.629, 6.844, 17.84], [5.196, 4.35, 14.057], [8.876, 5.002, 17.628], [0.798, 2.45, 14.665], [0.423, 2.969, 15.886], [3.529, 8.521, 17.66], [5.834, 0.59, 15.622], [7.661, 0.624, 12.234], [1.033, 8.414, 14.995], [3.735, 6.709, 14.848], [8.861, 8.295, 16.961], [5.968, 10.138, 16.52], [8.296, 8.016, 20.182], [0.42, 7.217, 15.154], [4.901, 2.209, 13.196], [4.799, 3.58, 13.013]]}, "structure_after_r2SCAN": {"cell_angstrom": [10.5, 10.5, 29.0], "elements": "Si O O O O O O O O O Si Si O Si O O O O O Si O O Si Si Si O O Si O O O O O Si Si Si Si O O O Si O Si O O Si O Si O O O O O O O Si Si O O Si O Si Si O O Si O O O O O Si Hf Hf O Hf Hf O O O Hf O Hf O O O O O O O O O O O Hf Hf O O O O O O O O O O O Hf O O O Hf O Hf Hf O Hf O O Hf O Hf Hf O O Hf O O Hf O O Hf Hf O Hf O O O Hf O Hf O O Hf O O O Pm O O O B O Pm O O B B O B B O O B", "tags": "01001000000011111010000110011010001111010101011010101011001001100001111011121212221222222221112211222112122112121211121212221112211121211112122111111111111111111111", "positions_angstrom": [[1.001, 0.464, 6.359], [0.712, 9.423, 10.37], [0.733, 9.462, 5.733], [10.414, 1.648, 6.018], [1.458, 6.194, 12.105], [9.079, 9.995, 8.696], [3.467, 5.588, 7.572], [7.79, 6.24, 5.371], [2.524, 7.428, 5.746], [0.857, 7.606, 7.684], [3.625, 1.691, 6.823], [9.263, 5.832, 5.954], [4.504, 9.759, 10.172], [7.861, 7.115, 16.709], [3.904, 3.676, 12.01], [2.357, 1.394, 18.059], [6.847, 5.744, 12.398], [1.061, 4.887, 7.921], [8.16, 8.644, 13.168], [0.24, 6.236, 8.314], [2.949, 3.075, 7.31], [9.174, 3.035, 8.051], [0.988, 7.881, 6.082], [7.962, 4.841, 11.682], [0.838, 2.515, 11.883], [4.939, 6.402, 5.423], [7.831, 2.153, 5.993], [8.392, 1.908, 11.611], [0.129, 6.295, 9.896], [4.55, 7.909, 7.503], [4.68, 1.921, 10.144], [6.599, 3.22, 8.051], [0.977, 0.293, 7.965], [2.572, 4.368, 8.184], [3.453, 2.83, 10.706], [0.139, 9.997, 9.098], [0.267, 5.54, 11.317], [7.742, 9.101, 10.539], [10.41, 6.859, 5.361], [1.942, 8.115, 13.828], [3.802, 6.824, 6.538], [8.01, 3.33, 12.318], [9.294, 2.764, 6.427], [7.876, 4.676, 10.026], [5.089, 1.95, 6.155], [4.845, 8.381, 10.943], [2.985, 4.015, 9.684], [7.906, 3.385, 9.028], [9.99, 1.621, 11.738], [3.947, 0.714, 8.056], [4.533, 6.14, 19.379], [9.305, 6.053, 7.578], [7.983, 2.114, 10.064], [6.349, 5.993, 7.533], [0.516, 3.95, 11.186], [2.595, 7.089, 12.778], [7.565, 9.588, 9.027], [6.233, 4.165, 5.596], [5.894, 8.813, 12.158], [6.339, 5.727, 5.926], [6.504, 0.295, 8.801], [4.941, 0.548, 9.307], [7.408, 9.511, 12.056], [2.498, 0.951, 5.911], [7.126, 8.416, 8.008], [6.422, 2.822, 6.464], [9.533, 4.225, 5.702], [9.33, 5.658, 12.049], [5.529, 7.361, 9.843], [2.132, 1.939, 11.083], [3.56, 7.735, 11.657], [5.906, 7.376, 8.238], [2.536, 0.032, 19.595], [9.686, -0.151, 19.616], [5.922, 3.817, 17.856], [9.6, 5.9, 23.106], [6.201, 5.013, 19.533], [2.596, 7.154, 21.522], [5.932, 9.533, 17.674], [2.599, -0.82, 21.716], [4.349, 8.566, 22.006], [6.099, 7.154, 21.524], [5.635, 1.752, 14.884], [0.852, 4.75, 23.53], [4.349, 1.944, 23.477], [9.599, 4.428, 21.72], [0.849, 7.19, 23.478], [6.097, 1.904, 21.52], [7.845, 1.942, 23.476], [7.848, 7.193, 23.481], [4.35, -0.497, 23.53], [1.193, 2.729, 13.469], [8.008, 5.986, 20.065], [3.438, 6.046, 13.73], [4.349, 3.315, 22.005], [0.849, 8.565, 22.008], [7.2, 2.792, 15.382], [4.486, 1.053, 19.382], [0.85, 1.942, 23.475], [7.848, -0.497, 23.535], [2.599, 1.905, 21.52], [7.791, 3.557, 19.93], [2.858, 4.174, 17.752], [4.35, 4.753, 23.533], [2.125, 6.688, 18.352], [9.598, 7.155, 21.524], [6.101, -0.821, 21.716], [7.358, 4.314, 16.538], [10.056, 6.556, 19.251], [6.098, 4.429, 21.717], [0.778, 8.824, 19.849], [7.848, 8.565, 22.01], [0.798, 0.834, 20.033], [2.6, 5.9, 23.104], [5.984, -0.165, 19.572], [2.476, 9.401, 17.888], [7.019, 7.158, 13.776], [9.598, -0.822, 21.721], [10.323, -0.334, 17.681], [6.1, 0.65, 23.104], [4.319, 3.719, 19.923], [9.599, 0.651, 23.105], [6.098, 5.9, 23.106], [7.847, 4.754, 23.53], [8.404, 8.392, 19.883], [11.116, 7.932, 17.956], [4.063, 6.204, 16.01], [0.85, -0.497, 23.531], [2.6, 0.652, 23.104], [4.337, 1.891, 16.304], [0.889, 4.08, 19.882], [2.678, 5.122, 19.499], [7.848, 3.316, 22.005], [1.189, 8.642, 16.001], [0.85, 3.316, 22.005], [7.805, 0.509, 19.503], [4.36, 9.012, 19.914], [7.128, 8.38, 15.983], [9.477, 4.562, 19.387], [2.602, 4.43, 21.714], [1.385, 0.273, 16.598], [4.345, 7.194, 23.476], [9.598, 1.904, 21.522], [4.035, 2.596, 18.095], [1.202, 0.512, 14.56], [7.757, 6.06, 15.364], [5.211, 7.447, 14.365], [2.418, 4.514, 15.488], [6.859, 6.301, 17.7], [4.56, 3.685, 14.316], [9.011, 4.235, 17.5], [1.181, 1.859, 14.591], [1.251, 2.432, 15.835], [4.19, 7.706, 17.844], [6.199, -0.079, 15.436], [7.587, 0.623, 12.228], [1.401, 7.677, 15.042], [4.262, 6.567, 14.734], [9.327, 7.517, 17.062], [6.432, 9.516, 16.378], [8.956, 7.071, 20.026], [1.188, 6.387, 15.356], [4.96, 1.765, 13.022], [4.475, 3.065, 13.101]]}, "notes_on_the_results": {"known_limit": "Where our DFT code holds a lanthanide's 4f shell in the core, it uses pslibrary's PAW files with an added f projector. That projector was set by agreement with VASP, so a repeat in VASP isn't wholly independent. "}, "run_times": ["melt and quench of 2 cells with the learned potential PET-MAD, 64 runs (164 atoms): 3,337 to 7,454 s each on 4 vCPUs (AMD EPYC).", "r²SCAN relaxation in our DFT code, 128 runs (164 atoms): 127 to 736 s each on 16 vCPUs (AMD EPYC, Intel Xeon).", "HSE06 single point in our DFT code, 4 runs (164 atoms): 388 to 731 s each on 16 vCPUs (AMD EPYC, Intel Xeon)."]}